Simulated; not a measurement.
{"step": "ZrF2* + H* → ZrF* + HF*", "face": "ZrSi₂(021)", "about": "Part of a network of reactions for the thermal atomic layer deposition of ZrSi2 on itself. The slab was cut from the crystal at rev-vdW-DF2's lattice (a = 3.698, b = 14.789, c = 3.674 Å), and is 8.9 Å thick, with its lowest 56% of atoms held and Si outermost. In rev-vdW-DF2 it had the lowest surface energy, by only 2.8%, of 36 endings of 9 low-index faces that aren't polar, each in its smallest cell, at chemical potentials midway between those of the film's equilibria with its two neighbouring solids. In rev-vdW-DF2's tests of this slab with Cl, CO and an adatom, a finer k-mesh than the energies' moved an energy of adsorption by up to 0.02 eV (1.3%), a wider cell (where the site was the same) by 0.03 eV (2.3%), and more held layers by 0.10 eV (7.1%), where the percentages are of those energies' mean size. By rev-vdW-DF2's static energies this ending would take up more Si even at the film's Si-poor limit, so a lone fragment here binds to a face that would probably be partly covered.", "method": "Plane-wave PAW DFT in our DFT code. rev-vdW-DF2 made the structures and vibrations, from starts that learned potentials proposed, and r²SCAN+rVV10, optB88-vdW and RPBE are single points on those structures. optB88-vdW is close kin to rev-vdW-DF2, so their agreement shows little, and RPBE has no dispersion, so it binds large fragments too weakly. A star marks what is adsorbed. Each fragment is alone in its cell on a clean face, where a film that grows is crowded and rough. Energies are electronic, with no zero-point energy unless they say so. The slab is Zr18Si36, with its lowest 30 atoms held, in a cell of 0.92 nm² by 25 Å, with a dipole correction. Its k-mesh is 2×2 shifted for structures and 3×3 for energies, which are extrapolated from a Gaussian smearing of 0.2 eV. Each energy had a search for lower electronic states. rev-vdW-DF2's also tested for a magnet, and the other methods have spin only where it found one. Wavenumbers are with the slab held still, so by the reduced mass the stretch of a bond to one of its atoms is too low, by up to about half where that atom is much the lighter. Reactants and products are each at their lowest found, and apart, from runs that aren't among those timed here. Atoms count as bonded within 1.22 times the sum of their covalent radii plus 0.1 Å, and hollows of different stacking aren't told apart.", "search": "The learned potential PET-MAD began 18 scans and 40 guesses with the bonds half made, and refined the lowest. Another learned potential climbed from 32 copies of the lowest tops. DFT tried 3 of the lowest paths, and a lower one may exist. Moves between sites and conformers are taken to be faster than the step. One calculator jumped between all these structures, which is the likely cause of any warning on its trajectory's energy.", "known_errors": ["Against 15 barriers of small molecules on Ru, Rh, Ir and NiAl, derived from measurements (three are those of functionals that match molecular beams, one of them RPBE), the mean absolute error was 0.41 eV (46% of the mean size) in rev-vdW-DF2, 0.50 (55%) in r²SCAN+rVV10, 0.35 (39%) in optB88-vdW and 0.16 (18%) in RPBE. On average rev-vdW-DF2 put the 7 from the gas 0.56 eV (77%) too low, the 5 splittings on the surface 0.29 eV (31%) too low and the 3 recombinations 0.28 eV (22%) too high. In rev-vdW-DF2, 29 differences between them of over 0.2 eV (0.87 on average) were 58% off, and 86% had the right sign. So rev-vdW-DF2 missed our pass mark (0.2 eV and 25%, with differences under 50% off and 85% right in sign). RPBE met it. Trends between faces are barely tested. No measured case had a halogen, a precursor or a large ligand, or was on Mo or a silicide.", "In all 26 whole reactions that were checked against tabulated enthalpies (of metal halides, carbonyls and RuO₄), all four methods put the way from the gaseous precursor to the film too far uphill, by a mean 1.6 to 1.9 eV a molecule (47% to 57% of the mean size). Their spread doesn't show this error, and how it's shared among the steps is unknown.", "A random 162 steps were searched again on PET-MAD alone, about three times as hard and from another seed. In rev-vdW-DF2 its top was over 0.1 eV lower (about 14% of a typical barrier) in 24, and that much higher in 11. Only 10 of the lower ones were converged saddles that lead to the products, and those were at most 0.5 eV lower.", "As a test of the program alone, VASP made r²SCAN+rVV10 single points on the same structures for 1099 steps of smaller fragments without spin. Its barriers differed from our DFT code's by a mean 0.004 eV (0.6% of their mean size), and by at most 0.03."], "outcome": "The top is a saddle that was converged on DFT's forces, with a negative curvature along its mode. DFT relaxations from its two sides gave the structures before and after it. Those could stop at 0.05 eV/Å, so either may be a shelf and no true minimum. It's the highest point of a path of several stages, not all of which DFT followed.", "top_above_the_reactants_eV": {"rev-vdW-DF2": 2.07, "r²SCAN+rVV10": 2.25, "optB88-vdW": 2.11, "RPBE": 1.79, "range": "0.46 eV, 22% of their mean size (0.18 eV without RPBE)"}, "reaction_energy_eV": {"rev-vdW-DF2": 1.84, "r²SCAN+rVV10": 2.0, "optB88-vdW": 1.89, "RPBE": 1.69, "range": "0.31 eV, 17% of their mean size (0.16 eV without RPBE)", "signs": "agree"}, "rates": {"about": "By transition-state theory, at kT/h over the highest in free energy of the top and the two sides, with no tunnelling, diffusion or count of equivalent paths. Where two fragments meet, a constant is per site, and is to be multiplied by both coverages. The adsorbate's atoms vibrate harmonically on a rigid slab, with imaginary modes and those under 50 cm⁻¹ raised to that, which understates the entropy of what is loosely bound.", "°C": [200, 300, 400], "forward": {"rev-vdW-DF2_zero_point_change_to_the_top_eV": 0.04, "rev-vdW-DF2_prefactor_over_the_top_at_300_°C_per_s": "8.5e+13", "log10_rate_constant_per_s": {"rev-vdW-DF2": [-8.7, -4.6, -1.8], "r²SCAN+rVV10": [-10.5, -6.2, -3.1], "optB88-vdW": [-9.1, -5.0, -2.1], "RPBE": [-5.7, -2.2, 0.3], "range": [4.8, 4.0, 3.4], "range_without_RPBE": [1.8, 1.6, 1.3]}}, "backward": {"rev-vdW-DF2_zero_point_change_to_the_top_eV": 0.02, "rev-vdW-DF2_prefactor_over_the_top_at_300_°C_per_s": "3.1e+13", "log10_rate_constant_per_s": {"rev-vdW-DF2": [10.7, 11.2, 11.6], "r²SCAN+rVV10": [10.6, 11.2, 11.6], "optB88-vdW": [10.8, 11.3, 11.7], "RPBE": [12.0, 12.3, 12.6], "range": [1.4, 1.1, 1.0], "range_without_RPBE": [0.2, 0.1, 0.1]}}}, "in_rev-vdW-DF2": {"apart": {"ZrF2*": "Zr to 3 Si and 3 Zr; F to 1 Zr", "H*": "H to 1 Si and 1 Zr", "ZrF*": "Zr to 4 Si and 2 Zr", "HF*": "F to 1 Zr"}, "along_the_path": {"before": {"eV_against_the_top_on_the_structures_mesh": -0.14, "parting_Zr1–F3_Å": 2.52, "forming_F3–H4_Å": 0.97, "bonded": "Zr to 4 Si and 2 Zr"}, "top": {"eV_against_the_top_on_the_structures_mesh": 0.0, "parting_Zr1–F3_Å": 3.34, "forming_F3–H4_Å": 0.94, "bonded": "Zr to 4 Si and 2 Zr"}, "after": {"eV_against_the_top_on_the_structures_mesh": -0.21, "parting_Zr1–F3_Å": 5.62, "forming_F3–H4_Å": 1.01, "bonded": "Zr to 4 Si and 2 Zr; F to 1 Zr"}}, "at_the_top": {"bonds_to_the_slab_Å": {"Zr1–Si(s)": [2.66, 2.67, 2.92, 3.17], "Zr1–Zr(s)": [3.15, 3.15]}, "own_bonds_Å": {"Zr1–F2": 1.91, "F3–H4": 0.94}, "bader_charge_e": 0.84, "bader_charges_e": {"Zr1": 1.59, "F2": -0.67, "F3": -0.74, "H4": 0.67}, "work_function_eV": {"clean": 4.95, "with_it": 5.46}, "d_band_centre_of_the_bonded_atoms_when_clean_eV": 1.31, "largest_move_of_a_slab_atom_Å": 0.15, "wavenumbers_cm-1": "46i 51 56 79 87 133 142 178 246 362 624 3655", "structure_Å": "Zr1 0.00 0.00 0.88; F2 -0.24 0.36 2.74; F3 -2.00 -2.31 2.22; H4 -2.19 -3.05 1.67; Si(s) 0.44 -0.27 -2.00; Zr(s) -2.26 -0.81 -1.16; Zr(s) -0.10 2.41 -1.15; Si(s) 2.18 0.86 -0.37; Si(s) 0.06 -2.33 -0.42; Si(s) -2.53 1.71 0.03"}}, "run_times": ["a search for a fragment's poses with the learned potential PET-MAD (57 atoms): 305 s on 16 vCPUs (Intel Xeon).", "a search for a step's saddles with the learned potential PET-MAD (58 atoms): 1,293 s on 16 vCPUs (Intel Xeon).", "rev-vdW-DF2 search for a saddle and its ends in our DFT code, with the learned potential PET-MAD choosing the steps (58 atoms): 1,049 s on 16 vCPUs (AMD EPYC).", "rev-vdW-DF2 relaxation of a slab in our DFT code (54 atoms): 18 s on 16 vCPUs (AMD EPYC).", "rev-vdW-DF2 single point on a slab in our DFT code, with a search for lower electronic states, 3 runs (54 to 58 atoms): 11 to 131 s each on 16 vCPUs (AMD EPYC).", "r²SCAN+rVV10 single point on a slab in our DFT code, with a search for lower electronic states, 2 runs (54 to 58 atoms): 65 to 105 s each on 16 vCPUs (AMD EPYC, Intel Xeon).", "optB88-vdW single point on a slab in our DFT code, with a search for lower electronic states, 2 runs (54 to 58 atoms): 50 to 53 s each on 16 vCPUs (AMD EPYC, Intel Xeon).", "RPBE single point on a slab in our DFT code, with a search for lower electronic states, 2 runs (54 to 58 atoms): 16 to 24 s each on 16 vCPUs (AMD EPYC).", "searches for saddles and their ends with a learned potential, and not DFT (58 atoms): 37 s on one shared H100.", "rev-vdW-DF2 force constants of an adsorbate by finite differences in our DFT code (58 atoms): 223 s on 16 vCPUs (AMD EPYC)."]}